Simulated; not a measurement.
{"formula": "Ni5Rh2Zn", "space_group": "Fmmm", "property": "orbital make-up of the electronic states", "method": {"name": "r²SCAN, with Löwdin's projections of the states", "program": "our DFT code", "known_error": "In our tests on 61 crystals, our DFT code and VASP agreed within 0.05 eV on a centre and 1 point on a share nine times in ten, but another choice of orbitals often changes a share by 10 to 60% of itself, and typically moves a centre by 0.1 eV, or by 0.3 for an early metal's d and 0.7 for a metal's p."}, "notes": ["Our DFT code projects the states on free atoms' orbitals, made orthogonal by Löwdin's method, and our own script averages over energy, so counts and shares are approximate.", "A shell's centre is the mean energy of the middle 80% of its filled states, over all its element's atoms, and its marks are the means around their 10% and 90% points. Its count includes its share of the bonds, so a formally empty shell has one too.", "In our tests against measurement (in arXiv:1505.05245 and arXiv:2007.11150), r²SCAN put the d states of Zn and Cd 1.6 to 3.2 eV too high.", "Energies are from the Fermi level, and states are counted down to −12 eV, or −17 for Zn 3d. A shell may have gaps between its marks, so its centre is a mean and needn't be a level. Weight in a distant band can pull a mark far out, and the centre too.", "Densities of states are of both spins, and are converged to about 5%, except beside narrow peaks and in dips. Those at the Fermi level are averaged over about 0.1 eV, so beside a steep edge they take in its tail.", "The rest of the states lies in shells that aren't named, such as most elements' outer s, or in no orbital, as between the atoms. Most metals' empty p shells aren't projected on, so their neighbours' counts and shares take in part of that weight.", "The remaining notes are on the crystal's structure and ground state.", "r²SCAN can give a metal moments that are too large, or that the real one lacks, and can choose the wrong order."], "caution": "The crystal's structure or ground state is in some doubt; see the notes after the results.", "structure": {"cell": {"a": 5.157, "b": 7.193, "c": 10.162}, "sites": [["Ni", "4a", 0, 0, 0], ["Ni", "16j", 0.25, 0.25, 0.1232], ["Rh", "8i", 0, 0, 0.2447], ["Zn", "4b", 0, 0, 0.5]], "relaxed_in": "r²SCAN", "starting_structure": "a calculated one from the Alexandria database"}, "values": {"filled_shells": {"Ni 3d": {"electrons_per_atom": 8.8, "centre_eV": -2.13, "lower_mark_eV": -4.1, "upper_mark_eV": -0.7}, "Rh 4d": {"electrons_per_atom": 8.4, "centre_eV": -3.1, "lower_mark_eV": -5.3, "upper_mark_eV": -0.7}, "Zn 3d": {"electrons_per_atom": 10.0, "centre_eV": -7.35, "lower_mark_eV": -7.5, "upper_mark_eV": -6.6}}, "states_at_the_fermi_level_per_eV_per_atom": 0.7, "mean_states_per_eV_per_atom_in_ranges_from_the_fermi_level": {"−1.5 to 0 eV": 1.63, "−0.3 to 0 eV": 0.8, "0 to 0.3 eV": 0.88, "0 to 1.5 eV": 0.65}, "shares_at_the_fermi_level_percent": {"Ni 3d": 59, "Rh 4d": 29, "the rest": 12}, "states_at_the_fermi_level_per_eV_per_atom_of_its_element": {"Ni 3d": 0.66, "Rh 4d": 0.8, "Zn 3d": 0.012}}, "ground_state": {"method": "r²SCAN", "program": "our DFT code", "energy_above_hull_meV_per_atom": 60, "magnetic_order": "ferromagnetic"}, "notes_on_the_results": {"notes": ["Within 1.5 eV of the Fermi level the density of states, per eV and atom and averaged over about 0.1 eV, is highest (2.23) at the lower end of that range. Within 1.5 eV of the Fermi level it is lowest (0.30) at the upper end of that range.", "The remaining notes are on the crystal's structure and ground state.", "The ground state leaves out spin–orbit coupling, which is strong on Rh, and can change or remove the moments, and with them the order and any gap."]}, "run_times": {"this_property": ["Our DFT code, r²SCAN single point with density of states (8 atoms, 9×9×9 k-mesh, 17×17×17 k-mesh for the density of states, spin-polarised): 64 s on 16 vCPUs (AMD EPYC)."]}}